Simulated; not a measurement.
{"material": "amorphous Ba₀.₇Sc₀.₃O₁.₁₅ on GaAs", "family": "amorphous insulators on silicon, germanium and other cubic channels", "design": {"channel": "GaAs", "host": "Ba", "guest": "Sc", "share": 0.3, "nitrogen": 0}, "what": "one cell of amorphous Ba₀.₇Sc₀.₃O₁.₁₅", "formula": "Ba32Sc14O53", "method": "Quenched from the melt with the learned potential PET-MAD, which also gave the vibrations, and relaxed with its cell in r²SCAN (our DFT code). The gap with vibrations is from one snapshot, so its difference from the gap at rest is noisy. A gap is at Γ. It passes over one filled level for every 20 anions, and up to as many empty ones that are spread over fewer than ten atoms. Our DFT code is version 0.2.0, and VASP is version 6.6.1, in our patched build r10. PET-MAD gives forces in two ways, as the gradient of its energy and by a quicker direct prediction, which needn't agree with it. This cell was quenched with the gradient, and the glasses in the method's own check against measurements with the direct forces. The optical permittivity is from r²SCAN in VASP.", "check_against_measurements": {"summary": "This method failed its check, against internal photoemission from one group on 12 channels and photoemission from seven groups on silicon. Between channels, a change in the insulator's conduction edge over the channel's valence edge was 0.68 eV off (root mean square), where 0.5 was allowed and predicting no change gives 0.70. A change of insulator was 0.69 eV off for electrons, against 0.64, and 0.87 for holes, against 0.92. Without silica, both were about twice as far off as predicting no change. Against internal photoemission, the conduction edges of insulators other than silica lay 0.5 eV too low on silicon, on average, and 0.5 eV too high on germanium. Barriers for holes were 0.7 eV too high on average, and Al₂O₃'s and HfO₂'s on silicon 0.9 to 2.3 eV too high. Nine of the alloy channels weren't compared, SiGe among them. The channel's gap, which the barrier for electrons subtracts, is unchecked, as are the density, the permittivity and the bonds.", "properties": {}}, "caveats": ["By our own rule, a cell is partly crystallised if its cations' strongest Bragg peak is over half a perfect crystal's. Glassy ones have 0.15 to 0.4 of it, and some lie between.", "The hybrid's gaps of these glasses can miss those of real films by about 2 eV either way. Silica's is 9.9 eV against a measured 8.9 (Afanas'ev and Stesmans, 2000)."], "quench_ps": 13.8, "partly_crystallised": false, "density_g_cm3": 4.724, "optical_permittivity_zz": 3.543, "gap_ev": {"r2scan": 2.445, "hse06": 3.282, "dielectric_dependent_pbe0": 4.256, "dielectric_dependent_pbe0_with_vibrations": 4.01}, "cations": {"Ba": {"anions_around": 5.344, "median_bond_angstrom": 2.703}, "Sc": {"anions_around": 4.714, "median_bond_angstrom": 2.03}}, "largest_force_left_ev_angstrom": 0.019, "structure_from_learned_potential": {"lattice_angstrom": [[12.729, 0.0, 0.0], [0.0, 12.729, 0.0], [0.0, 0.0, 12.729]], "sites_fractional": [["Sc", 0.1442, 0.8288, 0.3757], ["Sc", 0.1332, 0.9742, 0.5767], ["O", 0.678, 0.7969, 0.3411], ["Ba", 0.4038, 0.8373, 0.4942], ["Ba", 0.3951, 0.8701, 0.1966], ["O", 0.242, 0.076, 0.54], ["Ba", 0.5015, 0.1593, 0.2216], ["Ba", 0.6645, 0.3591, 0.0926], ["O", 0.5078, 0.2677, 0.0243], ["O", 0.8012, 0.8866, 0.5193], ["Ba", 0.3184, 0.2264, 0.0314], ["O", 0.307, 0.2458, 0.2383], ["Sc", 0.4634, 0.5682, 0.5535], ["Ba", 0.3633, 0.4211, 0.2784], ["O", 0.5177, 0.4699, 0.6648], ["O", 0.2791, 0.5005, 0.0789], ["O", 0.17, 0.8219, 0.5367], ["Sc", 0.6467, 0.3361, 0.3723], ["O", 0.8018, 0.3539, 0.4365], ["O", 0.9802, 0.9503, 0.1075], ["Ba", 0.0206, 0.9862, 0.8256], ["Ba", 0.9893, 0.467, 0.7477], ["Sc", 0.0796, 0.2456, 0.8754], ["O", 0.5883, 0.8682, 0.6204], ["O", 0.2611, 0.7871, 0.0696], ["O", 0.745, 0.1308, 0.7197], ["O", 0.8495, 0.1334, 0.445], ["O", 0.0406, 0.7138, 0.3668], ["Ba", 0.3917, 0.6623, 0.9834], ["O", 0.6334, 0.8767, 0.8701], ["Ba", 0.2942, 0.9463, 0.9252], ["O", 0.0636, 0.9717, 0.4156], ["Ba", 0.9551, 0.7418, 0.5727], ["O", 0.1316, 0.4739, 0.308], ["Ba", 0.5718, 0.0712, 0.956], ["Ba", 0.5164, 0.346, 0.8258], ["Ba", 0.6741, 0.8036, 0.0528], ["Sc", 0.8587, 0.2449, 0.3222], ["Sc", 0.682, 0.7708, 0.4943], ["Ba", 0.1882, 0.6361, 0.1988], ["O", 0.4571, 0.2516, 0.6635], ["O", 0.9276, 0.7962, 0.7638], ["Ba", 0.1027, 0.3163, 0.1946], ["Ba", 0.9369, 0.5077, 0.3938], ["Ba", 0.0079, 0.6953, 0.9022], ["Ba", 0.9125, 0.2157, 0.6087], ["O", 0.9824, 0.1597, 0.2442], ["O", 0.54, 0.6833, 0.4832], ["O", 0.1639, 0.5643, 0.8411], ["O", 0.3971, 0.7912, 0.8255], ["O", 0.4013, 0.0448, 0.0717], ["O", 0.4651, 0.0188, 0.7749], ["O", 0.1824, 0.1353, 0.8983], ["O", 0.8149, 0.3647, 0.7508], ["O", 0.5866, 0.4495, 0.467], ["O", 0.3651, 0.4411, 0.494], ["Ba", 0.6018, 0.6174, 0.2816], ["Ba", 0.2281, 0.7518, 0.7299], ["O", 0.9798, 0.02, 0.6132], ["O", 0.3356, 0.635, 0.6076], ["Ba", 0.5775, 0.0965, 0.6047], ["O", 0.6701, 0.99, 0.1244], ["O", 0.1865, 0.9546, 0.7244], ["O", 0.1076, 0.8504, 0.9322], ["Sc", 0.2138, 0.458, 0.9463], ["Sc", 0.0142, 0.0058, 0.2532], ["Sc", 0.9075, 0.9921, 0.4666], ["O", 0.9397, 0.1756, 0.8738], ["Sc", 0.1028, 0.8463, 0.0888], ["Sc", 0.7985, 0.2288, 0.8289], ["O", 0.0907, 0.3645, 0.9829], ["O", 0.7229, 0.2186, 0.9602], ["O", 0.9116, 0.3754, 0.2362], ["O", 0.7732, 0.609, 0.167], ["O", 0.0226, 0.7074, 0.1059], ["O", 0.7207, 0.2246, 0.2548], ["O", 0.5153, 0.718, 0.1199], ["Ba", 0.2951, 0.1342, 0.7169], ["Ba", 0.876, 0.767, 0.2592], ["O", 0.8771, 0.9577, 0.3084], ["O", 0.5507, 0.2366, 0.4457], ["Sc", 0.4832, 0.3467, 0.5417], ["O", 0.4477, 0.9955, 0.3528], ["Ba", 0.6789, 0.9947, 0.3275], ["O", 0.1525, 0.9154, 0.2337], ["Ba", 0.1934, 0.59, 0.4683], ["Ba", 0.775, 0.92, 0.7214], ["Ba", 0.7232, 0.4844, 0.5999], ["Ba", 0.2651, 0.0841, 0.3521], ["O", 0.0294, 0.5412, 0.5784], ["O", 0.282, 0.7535, 0.3477], ["O", 0.0996, 0.3072, 0.7328], ["O", 0.5625, 0.3942, 0.2522], ["Ba", 0.2644, 0.4369, 0.6862], ["Sc", 0.5174, 0.8723, 0.7674], ["O", 0.7848, 0.6525, 0.5083], ["Ba", 0.9173, 0.5127, 0.1037], ["Ba", 0.8379, 0.0984, 0.0865], ["O", 0.3217, 0.3785, 0.8651]]}, "structure_after_r2scan": {"lattice_angstrom": [[12.623, 0.033, 0.116], [0.033, 12.767, 0.156], [0.116, 0.156, 12.809]], "sites_fractional": [["Sc", 0.1425, 0.8278, 0.3784], ["Sc", 0.1309, 0.9717, 0.5761], ["O", 0.6769, 0.7999, 0.3386], ["Ba", 0.4032, 0.8424, 0.4979], ["Ba", 0.3928, 0.8691, 0.1981], ["O", 0.2486, 0.0659, 0.5367], ["Ba", 0.502, 0.1597, 0.2221], ["Ba", 0.6617, 0.3598, 0.0913], ["O", 0.5066, 0.2663, 0.0315], ["O", 0.8047, 0.8822, 0.5131], ["Ba", 0.3166, 0.2224, 0.0325], ["O", 0.3059, 0.2444, 0.2377], ["Sc", 0.4647, 0.5709, 0.5566], ["Ba", 0.3598, 0.4196, 0.2821], ["O", 0.5209, 0.4691, 0.6652], ["O", 0.266, 0.5012, 0.087], ["O", 0.162, 0.8195, 0.5403], ["Sc", 0.6465, 0.3389, 0.3713], ["O", 0.8035, 0.3467, 0.4364], ["O", 0.9953, 0.9661, 0.0921], ["Ba", 0.0178, 0.9825, 0.8279], ["Ba", 0.9937, 0.4591, 0.752], ["Sc", 0.081, 0.2399, 0.8779], ["O", 0.589, 0.8702, 0.6211], ["O", 0.2613, 0.7874, 0.0701], ["O", 0.7417, 0.1347, 0.7144], ["O", 0.8436, 0.1264, 0.4354], ["O", 0.0422, 0.7096, 0.3733], ["Ba", 0.3897, 0.6602, 0.9879], ["O", 0.636, 0.8783, 0.8694], ["Ba", 0.2956, 0.9459, 0.924], ["O", 0.0703, 0.9762, 0.4114], ["Ba", 0.9549, 0.7358, 0.5753], ["O", 0.1387, 0.472, 0.3197], ["Ba", 0.5739, 0.0698, 0.957], ["Ba", 0.5212, 0.3421, 0.8286], ["Ba", 0.6753, 0.8031, 0.0563], ["Sc", 0.8587, 0.2449, 0.3172], ["Sc", 0.682, 0.7726, 0.4911], ["Ba", 0.1842, 0.64, 0.2067], ["O", 0.4511, 0.2567, 0.6669], ["O", 0.9249, 0.7967, 0.764], ["Ba", 0.1055, 0.3215, 0.1964], ["Ba", 0.9471, 0.5017, 0.4001], ["Ba", 0.9957, 0.693, 0.9053], ["Ba", 0.8999, 0.2148, 0.5953], ["O", 0.9828, 0.1607, 0.2399], ["O", 0.5412, 0.6869, 0.4852], ["O", 0.1546, 0.5637, 0.847], ["O", 0.3983, 0.7905, 0.8283], ["O", 0.4014, 0.0417, 0.0712], ["O", 0.4625, 0.0185, 0.7756], ["O", 0.184, 0.1292, 0.8985], ["O", 0.8148, 0.3659, 0.7449], ["O", 0.5904, 0.4525, 0.4654], ["O", 0.3679, 0.4482, 0.4975], ["Ba", 0.5994, 0.6181, 0.2851], ["Ba", 0.2249, 0.7526, 0.7374], ["O", 0.9749, 0.0186, 0.6069], ["O", 0.3371, 0.6358, 0.6158], ["Ba", 0.569, 0.0977, 0.604], ["O", 0.6773, 0.9949, 0.1194], ["O", 0.1825, 0.9547, 0.7233], ["O", 0.1075, 0.8385, 0.9258], ["Sc", 0.2108, 0.4592, 0.9524], ["Sc", 0.0187, 0.0051, 0.2431], ["Sc", 0.9112, 0.9895, 0.4598], ["O", 0.9371, 0.1743, 0.874], ["Sc", 0.1027, 0.8439, 0.0833], ["Sc", 0.798, 0.2294, 0.8226], ["O", 0.0945, 0.3551, 0.9842], ["O", 0.7177, 0.2256, 0.9512], ["O", 0.9129, 0.3804, 0.2373], ["O", 0.7662, 0.6198, 0.1525], ["O", 0.0178, 0.7094, 0.1096], ["O", 0.7197, 0.2299, 0.2516], ["O", 0.511, 0.7171, 0.1237], ["Ba", 0.2878, 0.1346, 0.7123], ["Ba", 0.8718, 0.7587, 0.2726], ["O", 0.8853, 0.9501, 0.3013], ["O", 0.5473, 0.242, 0.447], ["Sc", 0.4853, 0.3518, 0.5444], ["O", 0.4496, 0.9933, 0.352], ["Ba", 0.6844, 0.9962, 0.3209], ["O", 0.148, 0.9028, 0.2311], ["Ba", 0.199, 0.5919, 0.4771], ["Ba", 0.7761, 0.9244, 0.7121], ["Ba", 0.7267, 0.4874, 0.5955], ["Ba", 0.2643, 0.0802, 0.3504], ["O", 0.0266, 0.5376, 0.5827], ["O", 0.2829, 0.7547, 0.3543], ["O", 0.1129, 0.3031, 0.7381], ["O", 0.563, 0.4014, 0.2526], ["Ba", 0.2738, 0.4377, 0.696], ["Sc", 0.5192, 0.8732, 0.7696], ["O", 0.7865, 0.6532, 0.4953], ["Ba", 0.9137, 0.5198, 0.1057], ["Ba", 0.8449, 0.1068, 0.078], ["O", 0.3292, 0.3895, 0.8767]]}, "run_times": ["r²SCAN and HSE06 on the channel's crystal in our DFT code (8 atoms): 46 s on 16 vCPUs (Intel Xeon).", "melt and quench of the insulator on the channel with PET-MAD, 10 runs (216 atoms): 477 to 1,431 s each on 16 vCPUs (AMD EPYC, Intel Xeon).", "r²SCAN relaxation of the stack in our DFT code, 10 runs (216 atoms): 334 to 877 s each on 16 vCPUs (AMD EPYC, Intel Xeon).", "melt, quench and vibrations of the glass with PET-MAD, on its energy's gradient, 6 runs (99 atoms): 2,671 to 3,011 s each on 4 vCPUs (AMD EPYC).", "r²SCAN relaxation of the glass in our DFT code, 6 runs (99 atoms): 139 to 672 s each on 16 vCPUs (AMD EPYC, Intel Xeon).", "levels of the glass in our DFT code, once with HSE06 and twice with dielectric-dependent PBE0, 6 runs (99 atoms): 360 to 432 s each on 16 vCPUs (AMD EPYC)."]}